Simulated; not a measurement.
{"formula": "Li7TaO6", "space_group": "R3", "property": "refractive index and optical absorption", "method": {"name": "r²SCAN by independent particles, moved to HSE06's gap, without excitons, local fields, phonons or spin–orbit coupling", "program": "dft", "known_error": "In our tests on 54 crystals with direct gaps over 1.2 eV, it missed the refractive index measured below the gap by 3% on average, while Abbe numbers were about a quarter too high, and absorption near the edge was often only half the measured."}, "notes": ["The onsets share the error of HSE06's gap. In our tests on 35 oxides of early transition metals to which it gave over 4 eV, HSE06's gap was always wider than the measured one, mostly an edge of absorption, by 1.0 eV on average.", "Coordinates of k are in the reciprocal axes of the conventional cell.", "The remaining notes are on the crystal's structure and ground state.", "In a wide-gap oxide of Ti, V, Nb, Ta, Mo or W, the gap in r²SCAN is typically 0 to 15% below the measured edge of absorption, by our tests."], "caution": "Some of these results are doubtful; see the notes after them.", "structure": {"cell": {"a": 5.516, "c": 14.576}, "sites": [["Li", "3a", 0, 0, 0], ["Li", "9b", 0.0061, 0.3893, 0.4619], ["Li", "9b", 0.0161, 0.729, 0.5641], ["Ta", "3a", 0, 0, 0.3476], ["O", "9b", 0.0487, 0.6766, 0.095], ["O", "9b", 0.0556, 0.3538, 0.9322]], "relaxed_in": "r²SCAN", "starting_structure": "a calculated one from the Materials Project"}, "values": {"refractive_index_at_long_wavelengths": 1.79, "electronic_permittivity": 3.2, "refractive_index_at_589_nm": 1.82, "refractive_index_at_589_nm_by_polarisation": {"across c": 1.81, "along c": 1.84}, "birefringence_at_long_wavelengths": 0.032, "birefringence_at_589_nm": 0.036, "abbe_number": 40, "onset_of_direct_absorption_at_1_per_μm_eV": 6.37, "onset_above_band_gap_eV": 0.24, "onset_of_direct_absorption_at_10_per_μm_eV": 6.44, "direct_absorption_at_589_nm_per_μm": 0, "efficiency_of_an_ideal_solar_cell_0.5_μm_thick_by_direct_absorption_percent": 0.0}, "ground_state": {"method": "r²SCAN", "program": "dft", "energy_above_hull_meV_per_atom": 35, "magnetic_order": "none"}, "notes_on_the_results": {"notes": ["Every transition is moved up by 1.14 eV, which makes the least direct gap 6.36 eV, as in HSE06. The band gap in HSE06 is 6.13 eV, and without phonons nothing is absorbed between the two.", "The transition across r²SCAN's least direct gap, at a point near k = (0.11, 0.41, 0.47), is weak: its Kane energy 2|p|²/m is 0.05 eV, as a mean over polarisations (0.04 across c and 0.07 along c). The first transition at that point whose mean Kane energy is 1 eV or more lies 0.73 eV higher. But absorption is strong just above that gap, so the transition across the least direct gap doesn't describe the edge.", "The polarisations' onsets lie close together: their spread, from where one reaches 1 per μm to where all do, is 0.01 eV.", "Up to 13 eV, the mean ε₂, smoothed, has peaks of 5.6 at 7.2 eV, 2.5 at 9.4 eV and 4.2 at 12.2 eV.", "Spin–orbit coupling, which is left out, narrows the least direct gap by 0.06 eV, and may move the onsets by as much."]}, "run_times": {"this_property": ["HSE06 single point with band energies (14 atoms, 50 k-points, bands at 4 k-points): 32 s on 16 vCPUs (AMD EPYC).", "r²SCAN single point with independent-particle optics, 2 runs (14 atoms, 5×5×5 k-mesh): 7 s (1 k-point for the optics, 28 empty bands) and 2.1 min (38 empty bands) on 4 vCPUs (AMD EPYC).", "Together these used 18 vCPU-minutes."]}}